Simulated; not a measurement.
{"formula": "NbVMn2", "space_group": "Pmma", "property": "relaxed structure and formation energy", "method": {"name": "r²SCAN", "program": "dft", "known_error": "On magnetic metals in our tests, it missed measured formation enthalpies by 0.08 eV per atom and volumes by 2% on average. Its competing phases and elements may have used any of our builds. Put on one zero, their energies agreed within 0.13 meV per atom in nine of ten, but about one magnetic run in fifty ended in another state."}, "notes": ["A learned potential took the relaxation's first steps, and DFT finished it. No distortion of lower symmetry was looked for, except any that an order of spins or orbitals brings, so the crystal may be unstable against one.", "The hull is built from a list of measured and predicted phases of these elements, in the same method. Most of those were relaxed by a learned potential and then loosely by DFT, which in a few left the potential's cell as it was.", "In our tests the cohesive energies of 22 transition metals missed by 0.4 eV per atom on average, and a compound carries its elements' errors in proportion.", "The states at the Fermi level are averaged over about 0.1 eV.", "A label such as Mn1 counts that element's sites, in the structure's order.", "The formation energy is relative to bcc Nb, bcc V and antiferromagnetic δ-Mn (lower in r²SCAN than its usual form).", "Our list of phases has no other structure of this formula, so none was compared.", "r²SCAN can give a metal moments that are too large, or that the real one lacks, and can choose the wrong order."], "structure": {"cell": {"a": 4.297, "b": 3.038, "c": 8.782}, "sites": [["Nb", "2e", 0.25, 0, 0.1269], ["V", "2e", 0.25, 0, 0.6224], ["Mn", "2f", 0.25, 0.5, 0.3838], ["Mn", "2f", 0.25, 0.5, 0.8641]], "relaxed_in": "r²SCAN", "before_relaxation": {"source": "a calculated one from the Alexandria database", "space_group": "Pmma", "cell": {"a": 4.218, "b": 2.981, "c": 8.41}, "sites": [["Nb", "2e", 0.25, 0, 0.1321], ["V", "2e", 0.25, 0, 0.6176], ["Mn", "2f", 0.25, 0.5, 0.3859], ["Mn", "2f", 0.25, 0.5, 0.8646]]}}, "values": {"formation_energy_eV_per_atom": -0.044, "energy_above_hull_meV_per_atom": 82, "cohesive_energy_eV_per_atom": 4.43, "band_gap_eV": 0.0, "states_at_fermi_level_per_eV_per_atom": 0.69, "unenhanced_sommerfeld_coefficient_mJ_per_K2_per_mol_of_atoms": 1.62, "density_g_per_cm3": 7.35, "volume_Å3_per_atom": 14.33, "magnetic_order": "ferrimagnetic", "kind_of_order_is_decided_in_this_method": true, "net_moment_μB_per_formula_unit": 1.35, "dimensions_of_bonding": 3, "is_polar": false, "nearest_neighbours_Å": {"V–Mn": 2.59, "Nb–Mn": 2.63}, "neighbours": {"Nb": "8 Mn (4 at 2.63, 2 at 2.72 and 2 at 2.76 Å), 4 Nb (2 at 3.04 and 2 at 3.10 Å) and 2 V at 3.08 Å", "V": "8 Mn (2 at 2.59, 2 at 2.61 and 4 at 2.63 Å), 4 V at 3.04 Å and 2 Nb at 3.08 Å", "Mn1": "6 V (2 at 2.59 and 4 at 2.63 Å), 2 Nb at 2.72 Å and 6 Mn (2 at 2.96, 2 at 3.04 and 2 at 3.06 Å)", "Mn2": "2 V at 2.61 Å, 6 Nb (4 at 2.63 and 2 at 2.76 Å) and 4 Mn (2 at 3.04 and 2 at 3.06 Å)"}, "lowest_mixture_of_other_formulas": [{"formula": "VMn", "space_group": "Pm-3m", "share_of_atoms": 0.5, "formation_energy_eV_per_atom": -0.224, "structure_is_from": "the Materials Project"}, {"formula": "NbMn2", "space_group": "Ama2", "share_of_atoms": 0.375, "formation_energy_eV_per_atom": -0.037}, {"formula": "Nb", "share_of_atoms": 0.125}], "energy_above_that_mixture_meV_per_atom": 82}, "run_times": {"relaxation_and_ground_state": ["The learned potential PET-OMat, first guess at the structure, which DFT may not use (8 atoms): 7 s on 4 vCPUs (AMD EPYC).", "r²SCAN single point, 3 runs (8 atoms, spin-polarised): from 35 s (252 k-points, light settings) to 3.7 min (270 k-points, light settings) on 4 vCPUs, summing to 7.0 min.", "r²SCAN single point (16 atoms, 144 k-points, spin-polarised, light settings): 2.9 min on 16 vCPUs (AMD EPYC).", "r²SCAN relaxation, 8 runs: from 10 s (8 atoms, 324 k-points, 7 steps) to 60 s (16 atoms, 396 k-points, spin-polarised, 5 steps) on 16 vCPUs, summing to 5.2 min.", "r²SCAN single point, 37 runs (light settings): from 10 s (8 atoms, 270 k-points) to 44 s (8 atoms, 270 k-points, spin-polarised) on 4 vCPUs, summing to 17 min.", "r²SCAN single point, 15 runs (spin-polarised): from 13 s (16 atoms, 128 k-points, light settings) to 28 s (16 atoms, 144 k-points, light settings) on 16 vCPUs (Intel Xeon), summing to 5.0 min.", "r²SCAN single point with band energies (8 atoms, 792 k-points, bands at 336 k-points, spin-polarised): 29 s on 16 vCPUs (Intel Xeon).", "Together these used 5.2 vCPU-hours."]}}